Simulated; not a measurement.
{"formula": "YMnO3", "space_group": "P6_3cm", "property": "relaxed structure and ground state", "method": {"name": "BEEF-vdW", "program": "VASP 6.6.1", "in_general": "The crystal is relaxed with density functional theory in VASP, a plane-wave PAW code, using BEEF-vdW, a nonlocal van der Waals functional that was trained on molecules, solids and surfaces, with spin. DFT starts from a learned potential's guess (PET-MAD or PET-OMat) where that lies near the starting structure, and from the starting structure too where the guess goes far. A few collinear magnetic orders are tried wherever a moment survives, and the relaxation keeps the starting symmetry unless such an order lowers it. All this is at 0 K, for perfectly ordered crystals, without zero-point energy, spin–orbit coupling or a Hubbard U. VASP gives the energies, forces and stresses, and our own optimiser moves the atoms and the cell, with the stress corrected for the finite cutoff."}, "structure": {"cell": {"a": 6.191, "c": 11.542}, "sites": [["Y", "2a", 0, 0, 0], ["Y", "4b", "1/3", "2/3", 0.0446], ["Mn", "6c", 0.3338, 0, 0.2754], ["O", "2a", 0, 0, 0.2984], ["O", "4b", "1/3", "2/3", 0.2558], ["O", "6c", 0.3068, 0, 0.1119], ["O", "6c", 0.3596, 0, 0.4382]], "relaxed_in": "BEEF-vdW", "starting_structure": "a measured one from the Crystallography Open Database", "before_relaxation": {"space_group": "P6_3cm", "cell": {"a": 6.139, "c": 11.407}, "sites": [["Y", "2a", 0, 0, 0], ["Y", "4b", "1/3", "2/3", 0.0408], ["Mn", "6c", 0.3352, 0, 0.2743], ["O", "2a", 0, 0, 0.2961], ["O", "4b", "1/3", "2/3", 0.2557], ["O", "6c", 0.3083, 0, 0.1116], ["O", "6c", 0.3587, 0, 0.4371]]}}, "values": {"volume_Å3_per_atom": 12.77, "density_g_per_cm3": 4.99, "formation_energy_eV_per_atom": -2.748, "band_gap_eV": 0.64, "least_direct_gap_eV": 0.64, "magnetic_order": "ferrimagnetic", "net_spin_moment_μB_per_formula_unit": 1.33, "largest_atomic_spin_moment_μB": 3.14}, "measured": ["Measured at 293 K: a = 6.139 Å and c = 11.407 Å (Acta Crystallographica C, 2001; COD 2011820). The relaxed volume is 2.9% larger. In the measured cell, the relaxed fractional coordinates put every atom within 0.03 Å of its measured place."], "notes_on_the_results": {"notes": ["Relaxed YMnO₃: space group P6_3cm, 30 atoms in the primitive cell, 12.77 Å³ per atom, 4.99 g/cm³", "Neighbours: Y1 and Y2 have 7 O at 2.29 to 2.44 Å. Mn has 5 O (2 at 1.89, 2 at 2.07 and 1 at 2.08 Å) [MnO₅ trigonal bipyramid]. O1 and O2 have 3 Mn at 2.07 to 2.08 Å and 1 Y at 2.33 to 2.44 Å. O3 and O4 have 1 Mn at 1.89 Å and 3 Y at 2.29 to 2.34 Å. The shortest Y–Mn distance is 3.32 Å, Mn–Mn 3.57 Å and Y–Y 3.57 Å.", "Formation energy: −2.748 eV per atom, from hcp Y (space group P6_3/mmc), α-Mn (space group I-43m, taken as ferrimagnetic, unlike the real metal) and O₂ molecules.", "Magnetism: undecided, since the lowest states are too close to rank with confidence. One has opposed spins and no net moment, and the results here are for another, which is ferrimagnetic, with a net moment of 1.33 μB per formula unit (μ₀M = 0.243 T). Spins are opposed in 2/3 of the Mn–Mn pairs at 3.57 Å. The moments within atomic spheres, whose radii are about 0.4 of each atom's shortest bond and so grow with it, are Mn 3.14 and −3.06 μB.", "No state is clearly lower than this one, of those found from 11 collinear starts. On the structure relaxed from parallel spins, rougher runs with fewer k-points give the states these energies in meV per Mn, by the share of Mn–Mn pairs that are opposed: this order (2/3 at 3.59 Å and 4/9 at 6.12 Å), −33; 2/3 at 3.59 Å and 5/9 at 6.12 Å, −33; 2/3 at 3.59 Å and 1/3 at 6.12 Å, −31; 1/3 at 3.59 Å and 2/3 at 6.12 Å, −17.2; parallel, 0. With each relaxed and with the full k-points, this state lies 36 meV per Mn below parallel spins. The list leaves out further states, from −17.1 up. In the list, the states at −17.2 and 0 are metals.", "Band gap (BEEF-vdW): 0.64 eV, direct, at Γ. Both edges belong to the majority spin. The valence bands are as high at a point near k = (0.17, 0, 0), to within 0.01 eV. Here k is in the reciprocal axes of the conventional cell."], "on_the_method": {"caveats": ["Its ground state is ferrimagnetic by opposed spins, unequal in size or number, on sites that are all alike in the starting structure."]}}, "run_times": {"this_calculation": ["VASP, BEEF-vdW single point, 19 runs (spin-polarised): from 4.5 min (30 atoms, 75 k-points, light settings) to 3.6 h (60 atoms, 50 k-points, light settings) on 32 vCPUs, summing to 11 h.", "The learned potential PET-OMat, finite-difference Hessian to precondition DFT's relaxation, 4 runs: from 9 s to 17 s (both of those: 30 atoms) on 4 vCPUs, summing to 57 s.", "VASP, BEEF-vdW relaxation, 4 runs (spin-polarised): from 21 min (30 atoms, 32 k-points, 5 steps) to 2.8 h (60 atoms, 16 k-points, 6 steps) on 32 vCPUs, summing to 4.5 h.", "VASP, BEEF-vdW single point with band energies (30 atoms, 108 k-points, bands at 89 k-points, spin-polarised): 95 min on 32 vCPUs (AMD EPYC).", "Together these used 538 vCPU-hours."]}}